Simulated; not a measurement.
{"formula": "Tl2TeBr6", "space_group": "P4/mnc", "property": "the gap and the moments in a hybrid functional", "method": {"name": "a hybrid functional, starting from the crystal as relaxed in r²SCAN+rVV10", "program": "dft", "settings": {"hybrid": "r2SCAN0"}, "run_in": "r²SCAN0", "as_run": ["The DFT code calculated the crystal as relaxed in r²SCAN+rVV10, with no atom moved, in r²SCAN0, which has 25% exact exchange at every range, with the rest of exchange and correlation from r²SCAN."], "in_general": "Bands and any moments are made self-consistent in the hybrid from the ground state's magnetic order, with atoms held and without spin–orbit coupling. The less a crystal screens, the more exact exchange it needs. In our tests against 125 nonmagnetic solids' measured gaps, HSE06 was mostly nearer where PBE0 gave under 5 eV, which averaged 0.5 too wide. PBE0 was nearer above. Beyond 6.5 eV both fell short. The DFT code gives the levels and the moments, and our own scripts find the band edges among them.", "caveats": ["Spin–orbit coupling, which is left out, may narrow this gap. In our tests on 202 insulators with thallium, pooled over methods from PBE and r²SCAN to hybrids and G₀W₀, it took 0.15 eV off the gap in the median, and up to 1.0."]}, "notes": ["The DFT code calculated the crystal as relaxed in r²SCAN+rVV10, with no atom moved, in r²SCAN0, which has 25% exact exchange at every range, with the rest of exchange and correlation from r²SCAN."], "values": {"band_gap_by_r²SCAN0_in_eV": 3.4}, "structure": {"cell": {"a": 7.28, "c": 10.987}, "sites": [["Tl", "4d", 0, 0.5, 0.25], ["Te", "2a", 0, 0, 0], ["Br", "4e", 0, 0, 0.2476], ["Br", "8h", 0.2052, 0.3097, 0]], "relaxed_in": "r²SCAN+rVV10", "starting_structure": "a measured one from the Crystallography Open Database"}, "notes_on_the_results": {"notes": ["Band gap (r²SCAN0): 3.40 eV, indirect, from M to R. The least direct gap is 3.62 eV, at R. Spin–orbit coupling, which is left out, may narrow this gap. In our tests on 202 insulators with thallium, pooled over methods from PBE and r²SCAN to hybrids and G₀W₀, it took 0.15 eV off the gap in the median, and up to 1.0. r²SCAN+rVV10's own gap is 2.21 eV, and its least direct gap is 2.41 eV."]}, "run_times": {"this_calculation": ["r²SCAN0 single point with band energies (18 atoms, 32 k-points, bands at 1 k-point): 35 s on 32 vCPUs (AMD EPYC)."]}}